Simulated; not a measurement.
{"fragment": "I", "formula": "I", "covered_by": "N(CH3)2*, 5 in the cell, or 4.0 a nm²", "face": "tetragonal MoSi₂(112)", "about": "Part of a network of reactions for the thermal atomic layer deposition of MoSi2 on itself. The slab was cut from the crystal at rev-vdW-DF2's lattice (a = 3.215, c = 7.867 Å), and is 8.3 Å thick, with its lowest 57% of atoms held and Si outermost. In rev-vdW-DF2 it had the lowest surface energy of 19 endings of 9 low-index faces that aren't polar, each in its smallest cell, at chemical potentials midway between those of the film's equilibria with its two neighbouring solids. In rev-vdW-DF2's tests of this slab with Cl, CO and an adatom, a finer k-mesh than the energies' moved an energy of adsorption by up to 0.02 eV (1.8%), a wider cell (where the site was the same) by 0.03 eV (2.3%), and more held layers by 0.09 eV (7.4%), where the percentages are of those energies' mean size. Its outer atoms shift off their symmetric places, in patterns that lie within 0.02 eV a cell of one another. The film is taken to be this form of the crystal, though it may grow in another, or be amorphous.", "method": "Plane-wave PAW DFT in our DFT code. rev-vdW-DF2 made the structures and vibrations, from starts that learned potentials proposed, and r²SCAN+rVV10, optB88-vdW and RPBE are single points on those structures. optB88-vdW is close kin to rev-vdW-DF2, so their agreement shows little. RPBE has no dispersion, so it binds large fragments too weakly, to the slab and to each other. A star marks what is adsorbed. Energies are electronic, with no zero-point energy unless they say so. PET-MAD ran with D3 dispersion. The slab is Mo24Si60, with its lowest 48 atoms held, in a cell of 1.24 nm² by 25 Å, with a dipole correction. Its k-mesh is 2×2 shifted for structures and 3×3 for energies, which are extrapolated from a Gaussian smearing of 0.2 eV. Each energy had a search for lower electronic states. rev-vdW-DF2's also tested for a magnet, and the other methods have spin only where it found one. In a bond or a structure the slab's atoms are marked (s) and the layer's (l), and z is from the slab's highest atom under the layer alone. Atoms count as bonded within 1.22 times the sum of their covalent radii plus 0.1 Å, and hollows of different stacking aren't told apart. Wavenumbers are with the slab held still, so by the reduced mass the stretch of a bond to one of its atoms is too low, by up to about half where that atom is much the lighter. The layer is held still too, so the stretch of a heavy atom's bond to one of its light atoms can be several times too low. The layer's copies are spectators, and whatever the equation names is added to them. Every structure has that same count, which stay whole on the slab but are arranged anew, and its energy is taken against the layer alone, as its own search arranged it, which needn't be the lowest way. What is added can squeeze the spectators into the rest of a small cell, which can cost more than on a wide face at this coverage. Only a metal atom that is added, bare or in a complex, may bond to spectators, and not if one of its ligands is their like. Any other bond to one counts as another species, and so as another step. Whether such a layer would form, or last at a process's temperature, isn't tested here.", "the_layer_alone_in_rev-vdW-DF2": {"copies_by_their_bonds": {"N to 1 Si": 5}}, "known_errors": ["Against 9 binding energies of H, O and small molecules on Ru, Rh and Ir, derived from measurements, the mean absolute error was 0.33 eV (29% of the mean size) in rev-vdW-DF2, 0.49 (43%) in r²SCAN+rVV10, 0.33 (29%) in optB88-vdW and 0.29 (25%) in RPBE. In rev-vdW-DF2, all of them were too strong. RPBE's error is mostly that of NH₃ and two alkanes, which it binds too weakly or not at all. In rev-vdW-DF2, 7 differences between them of over 0.2 eV (0.61 on average) were 25% off, and 100% had the right sign. So rev-vdW-DF2 missed our pass mark (0.2 eV and 25%, with differences under 50% off and 85% right in sign). Trends between faces are barely tested. No measured case had a halogen, a precursor or a large ligand, or was on Mo or a compound.", "That check is of clean faces. Among spectators only two values were checked, water's binding among O on Ru and CO's barrier to burning among O on Rh (with 0.44 of a layer, against the measured 0.5), and the mean absolute error was 0.18 eV (20% of the mean size) in rev-vdW-DF2, 0.33 (37%) in r²SCAN+rVV10, 0.18 (21%) in optB88-vdW and 0.27 (30%) in RPBE. These are too few for a pass.", "A lower arrangement may exist. A fragment that is no step's reactant has seldom had such a start.", "Of 161 random states and tops on covered faces, a search twice as long from another seed found one lower by over 0.1 eV for 29 (18%), by 1.12 eV at most, and only a higher one for 25. It found one for 1 of the 2 that had none.", "In 14 random cases with no spin in the narrower cells, VASP's r²SCAN+rVV10 gave the saddles' heights over their two ends within 0.008 eV of this program's on average (1.0% of their mean size), and 0.04 eV at worst."], "search": "The learned potential PET-MAD relaxed 62 starts, and then 32 changes to the lowest. Some were set aside, as one of the slab's atoms left its site (2 starts). Another learned potential relaxed the lowest again. DFT relaxed 4 of the proposed structures.", "reaction": "I(g) → I*", "its_energy_eV": {"covered": {"rev-vdW-DF2": -2.44, "r²SCAN+rVV10": -2.52, "optB88-vdW": -2.48, "RPBE": -1.62, "range": "0.90 eV, 40% of their mean size (0.08 eV without RPBE)", "signs": "agree"}, "clean": {"rev-vdW-DF2": -2.72, "r²SCAN+rVV10": -2.79, "optB88-vdW": -2.73, "RPBE": -2.32}}, "rise_from_the_clean_face_eV": {"rev-vdW-DF2": 0.28, "r²SCAN+rVV10": 0.27, "optB88-vdW": 0.25, "RPBE": 0.7, "range": "0.45 eV, 120% of their mean size (0.03 eV without RPBE)", "signs": "agree"}, "in_rev-vdW-DF2": {"bonded": "I to 1 Si", "bonded_on_the_clean_face": "I to 1 Si", "bonds_to_the_slab_Å": {"I1–Si(s)": [2.61]}, "bader_charge_e": -0.45, "work_function_eV": {"the_layer_alone": 3.76, "with_it": 4.07}, "to_the_nearest_spectators_Å": ["I1–H(l) 2.92", "I1–H(l) 3.02", "I1–H(l) 3.06"], "structure_Å": "I1 0.00 0.00 2.50; Si(s) 0.40 0.05 -0.08; H(l) 2.26 1.74 1.85; H(l) -2.50 -1.60 3.06; H(l) -2.54 1.56 3.18"}, "run_times": ["a search for a fragment's layers with the learned potential PET-MAD (165 atoms): 3,953 s on 16 vCPUs (AMD EPYC).", "anneals by molecular dynamics, and relaxations with a learned potential, and not DFT (129 atoms): 100 s on one shared H100.", "relaxations with a learned potential, and not DFT, 2 runs (129 to 130 atoms): 2 s each on one shared H100.", "rev-vdW-DF2 relaxation of a slab in our DFT code, 9 runs (129 to 130 atoms): 118 to 860 s each on 16 vCPUs (AMD EPYC, Intel Xeon).", "rev-vdW-DF2 single point on a slab in our DFT code, with a search for lower electronic states, 3 runs (129 to 130 atoms): 66 to 408 s each on 16 vCPUs (AMD EPYC, Intel Xeon).", "a search for a fragment's poses with the learned potential PET-MAD (85 atoms): 69 s on 16 vCPUs (AMD EPYC).", "a search for a fragment's poses among spectators with the learned potential PET-MAD (130 atoms): 685 s on 16 vCPUs (Intel Xeon).", "r²SCAN+rVV10 single point on a slab in our DFT code, with a search for lower electronic states, 2 runs (129 to 130 atoms): 216 to 263 s each on 16 vCPUs (AMD EPYC, Intel Xeon).", "optB88-vdW single point on a slab in our DFT code, with a search for lower electronic states, 2 runs (129 to 130 atoms): 42 to 65 s each on 16 vCPUs (AMD EPYC).", "RPBE single point on a slab in our DFT code, with a search for lower electronic states, 2 runs (129 to 130 atoms): 48 to 55 s each on 16 vCPUs (AMD EPYC, Intel Xeon).", "rev-vdW-DF2 force constants of an adsorbate by finite differences in our DFT code (130 atoms): 117 s on 16 vCPUs (AMD EPYC)."]}